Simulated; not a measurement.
{"formula": "Cu3CdTi4O12", "space_group": "Im-3", "property": "infrared spectrum", "method": {"name": "r²SCAN, from the harmonic vibrations at Γ and the Born charges, with those charges from Berry phases, and with the electronic permittivity in HSE06", "program": "dft", "known_error": "In our tests of r²SCAN on 200 measured infrared and Raman lines of 41 crystals, half of the frequencies were within 1.6% and nine in ten within 7%, soft ones worst, but no intensity was compared with a measurement; none of those tests was on a magnet."}, "notes": ["In our tests HSE06's electronic permittivity was 5% below the measured one in MnO, and 7 to 25% below PBEsol+U's in four oxides.", "By symmetry, the optical modes are 2Ag + 2Eg + 4Tg, seen in Raman spectra alone; 11Tu, seen in infrared spectra alone; and 2Au + 2Eu, seen in neither.", "Only a few kinds of bond are examined in naming a mode's motion, so it may also stretch others.", "The lines are at their harmonic, transverse frequencies. Stability away from Γ wasn't calculated. Intensities are areas, averaged over directions and for a mole of the formula as it's written. A relative one has the largest as 100, and is null where symmetry forbids the line. Only the main shares of the kinetic energy are given.", "The remaining notes are on the crystal's structure and ground state.", "r²SCAN can choose the wrong magnetic order, or give one to a crystal that really has none."], "caution": "The crystal's structure or ground state is in some doubt; see the notes after the results.", "structure": {"cell": {"a": 7.384}, "sites": [["Cu", "6b", 0, 0.5, 0.5], ["Cd", "2a", 0, 0, 0], ["Ti", "8c", 0.25, 0.25, 0.25], ["O", "24g", 0, 0.1782, 0.3047]], "relaxed_in": "r²SCAN", "starting_structure": "a measured one from the Crystallography Open Database"}, "values": {"infrared_active_lines": 11, "strongest_line_cm-1": 113, "its_intensity_km_per_mol": 8713, "total_intensity_km_per_mol": 37124, "highest_polar_longitudinal_frequency_cm-1": 778, "lines": [{"frequency_cm-1": 58, "symmetry": "Tu", "relative_intensity": 63, "raman_active": false, "kinetic_energy": "Cd 60%, O 16%"}, {"frequency_cm-1": 93, "symmetry": "Eu", "relative_intensity": null, "raman_active": false, "kinetic_energy": "Ti 100%"}, {"frequency_cm-1": 96, "symmetry": "Au", "relative_intensity": null, "raman_active": false, "kinetic_energy": "Ti 100%", "motion": "stretches Ti–O"}, {"frequency_cm-1": 113, "symmetry": "Tu", "relative_intensity": 100, "raman_active": false, "kinetic_energy": "Ti 51%, Cu 24%"}, {"frequency_cm-1": 146, "symmetry": "Tu", "relative_intensity": 35, "raman_active": false, "kinetic_energy": "Cu 74%, Ti 22%"}, {"frequency_cm-1": 158, "symmetry": "Tu", "relative_intensity": 4, "raman_active": false, "kinetic_energy": "Cu 59%, O 28%"}, {"frequency_cm-1": 232, "symmetry": "Tu", "relative_intensity": 74, "raman_active": false, "kinetic_energy": "O 67%, Cu 24%"}, {"frequency_cm-1": 263, "symmetry": "Tg", "relative_intensity": null, "raman_active": true, "kinetic_energy": "O 100%"}, {"frequency_cm-1": 278, "symmetry": "Eg", "relative_intensity": null, "raman_active": true, "kinetic_energy": "O 100%"}, {"frequency_cm-1": 295, "symmetry": "Tu", "relative_intensity": 27, "raman_active": false, "kinetic_energy": "O 62%, Cu 24%"}, {"frequency_cm-1": 376, "symmetry": "Tu", "relative_intensity": 38, "raman_active": false, "kinetic_energy": "Ti 43%, O 33%, Cu 23%"}, {"frequency_cm-1": 405, "symmetry": "Au", "relative_intensity": null, "raman_active": false, "kinetic_energy": "O 100%", "motion": "stretches Ti–O"}, {"frequency_cm-1": 407, "symmetry": "Tu", "relative_intensity": 32, "raman_active": false, "kinetic_energy": "Ti 62%, O 20%, Cu 17%"}, {"frequency_cm-1": 409, "symmetry": "Tg", "relative_intensity": null, "raman_active": true, "kinetic_energy": "O 100%", "motion": "stretches Cu–O"}, {"frequency_cm-1": 433, "symmetry": "Eu", "relative_intensity": null, "raman_active": false, "kinetic_energy": "O 100%", "motion": "stretches Ti–O"}, {"frequency_cm-1": 443, "symmetry": "Ag", "relative_intensity": null, "raman_active": true, "kinetic_energy": "O 100%"}, {"frequency_cm-1": 454, "symmetry": "Tu", "relative_intensity": 18, "raman_active": false, "kinetic_energy": "O 69%, Ti 30%", "motion": "stretches Ti–O"}, {"frequency_cm-1": 483, "symmetry": "Tu", "relative_intensity": 25, "raman_active": false, "kinetic_energy": "O 70%, Ti 20%", "motion": "stretches Cu–O"}, {"frequency_cm-1": 503, "symmetry": "Tg", "relative_intensity": null, "raman_active": true, "kinetic_energy": "O 100%", "motion": "stretches Ti–O"}, {"frequency_cm-1": 508, "symmetry": "Ag", "relative_intensity": null, "raman_active": true, "kinetic_energy": "O 100%", "motion": "stretches Cu–O"}, {"frequency_cm-1": 534, "symmetry": "Tu", "relative_intensity": 9, "raman_active": false, "kinetic_energy": "O 93%", "motion": "stretches Cu–O and Ti–O"}, {"frequency_cm-1": 569, "symmetry": "Eg", "relative_intensity": null, "raman_active": true, "kinetic_energy": "O 100%", "motion": "stretches Cu–O"}, {"frequency_cm-1": 729, "symmetry": "Tg", "relative_intensity": null, "raman_active": true, "kinetic_energy": "O 100%", "motion": "stretches Ti–O"}]}, "ground_state": {"method": "r²SCAN", "program": "dft", "energy_above_hull_meV_per_atom": 32, "magnetic_order": "antiferromagnetic"}, "notes_on_the_results": {"notes": ["The Born charges, as means over directions and each element's atoms, are 1.96 for Cu, 2.70 for Cd, 6.91 for Ti and −3.02 for O. A line's dipole needn't follow from the mean Born charges, since their principal values run from 1.20 to 2.44 for Cu and from −5.03 to −1.66 for O. A flat surface's strongest phonon polariton, at which the permittivity is −1, lies at 731 cm⁻¹, and most of its motion is that of lines of higher frequency than the one at 113 cm⁻¹.", "The remaining notes are on the crystal's structure and ground state.", "Without a U, the gap in r²SCAN of a compound with moments on an open d shell can be several times too narrow."]}, "run_times": {"this_property": ["r²SCAN finite-difference Γ-point phonons with their ground state, 2 runs (40 atoms, spin-polarised): 11 min (54 k-points) and 83 min (250 k-points) on 16 vCPUs.", "r²SCAN single point with Berry-phase polarisation, 9 runs (40 atoms, 5×5×5 k-mesh, spin-polarised): 3.4 to 10 min each on 16 vCPUs, summing to 64 min.", "HSE06 single point (40 atoms, 3×3×3 k-mesh, spin-polarised): 66 s on 16 vCPUs (AMD EPYC).", "HSE06 DFPT permittivity and Born charges with their ground state (40 atoms, 3×3×3 k-mesh, spin-polarised): 7.5 min on 32 vCPUs (AMD EPYC).", "Together these used 46 vCPU-hours."]}}